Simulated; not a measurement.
{"formula": "Sr3Au3Sn2", "space_group": "Cmcm", "property": "orbital make-up of the electronic states", "method": {"name": "r²SCAN, with Löwdin's projections of the states", "program": "our DFT code", "known_error": "In our tests on 61 crystals, our DFT code and VASP agreed within 0.05 eV on a centre and 1 point on a share nine times in ten, but another choice of orbitals often changes a share by 10 to 60% of itself, and typically moves a centre by 0.1 eV, or by 0.3 for an early metal's d and 0.7 for a metal's p."}, "notes": ["Our DFT code projects the states on free atoms' orbitals, made orthogonal by Löwdin's method, and our own script averages over energy, so counts and shares are approximate.", "A shell's centre is the mean energy of the middle 80% of its filled states, over all its element's atoms, and its marks are the means around their 10% and 90% points. Its count includes its share of the bonds, so a formally empty shell has one too.", "Energies are from the Fermi level, and states are counted down to −12 eV, or −17 for Sn 5s and Sn 5p. A shell may have gaps between its marks, so its centre is a mean and needn't be a level. Weight in a distant band can pull a mark far out, and the centre too.", "Densities of states are of both spins, and are converged to about 5%, except beside narrow peaks and in dips. Those at the Fermi level are averaged over about 0.1 eV, so beside a steep edge they take in its tail.", "The rest of the states lies in shells that aren't named, such as most elements' outer s, or in no orbital, as between the atoms. Most metals' empty p shells aren't projected on, so their neighbours' counts and shares take in part of that weight.", "The empty d shell of Sr is projected on for the shares, and not for the counts.", "The d shell of Sr is wide enough to take in part of the neighbours' states, so its weight at the Fermi level can be too high.", "These states are calculated without spin–orbit coupling, which would split Au 5d and Sn 5p."], "values": {"filled_shells": {"Au 5d": {"electrons_per_atom": 9.7, "centre_eV": -4.63, "lower_mark_eV": -5.3, "upper_mark_eV": -3.7}, "Sn 5s": {"electrons_per_atom": 1.7, "centre_eV": -7.32, "lower_mark_eV": -8.9, "upper_mark_eV": -2.4}, "Sn 5p": {"electrons_per_atom": 3.5, "centre_eV": -2.41, "lower_mark_eV": -5.4, "upper_mark_eV": -0.4}}, "states_at_the_fermi_level_per_eV_per_atom": 0.54, "mean_states_per_eV_per_atom_in_ranges_from_the_fermi_level": {"−1.5 to 0 eV": 0.49, "−0.3 to 0 eV": 0.5, "0 to 0.3 eV": 0.55, "0 to 1.5 eV": 0.41}, "shares_at_the_fermi_level_percent": {"Sr 4d": 40, "Sn 5p": 33, "Au 5d": 7, "Sn 5s": 2, "the rest": 18}, "states_at_the_fermi_level_per_eV_per_atom_of_its_element": {"Sr 4d": 0.58, "Au 5d": 0.094, "Sn 5s": 0.035, "Sn 5p": 0.71}}, "structure": {"cell": {"a": 4.777, "b": 11.58, "c": 16.03}, "sites": [["Sr", "4c", 0, 0.1112, 0.25], ["Sr", "8f", 0, 0.4104, 0.1018], ["Au", "4c", 0, 0.8177, 0.25], ["Au", "8f", 0, 0.1108, 0.042], ["Sn", "8f", 0, 0.2944, 0.5983]], "relaxed_in": "r²SCAN", "starting_structure": "a calculated one from the Alexandria database"}, "ground_state": {"method": "r²SCAN", "program": "our DFT code", "energy_above_hull_meV_per_atom": 83, "magnetic_order": "none"}, "notes_on_the_results": {"notes": ["Within 1.5 eV of the Fermi level the density of states, per eV and atom and averaged over about 0.1 eV, is highest (0.66) at −0.65 eV. It stays above half of that from −1.83 to +0.83 eV, which reaches beyond those 1.5 eV. Within 1.5 eV of the Fermi level it is lowest (0.29) at +1.20 eV."]}, "run_times": {"this_property": ["Our DFT code, r²SCAN single point with density of states, 2 runs (16 atoms, 192 k-points, 900-point k-mesh for the density of states): 1.7 to 2.8 min each on 16 vCPUs (Intel Xeon).", "Of these, the runs added for the analysis of the shells (methods run: r²SCAN) used 27 vCPU-minutes.", "Of these, the runs added for the analysis of the Fermi level (methods run: r²SCAN) used 45 vCPU-minutes.", "A calculation may also rest on runs that weren't added for it."]}}